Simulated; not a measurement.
{"formula": "NbPtZn", "space_group": "P6_3/mmc", "property": "optical response and colour of a metal", "method": {"name": "r²SCAN", "program": "dft", "known_error": "In our tests on 21 metals, its reflectance near 633 nm missed the measured one by 4 percentage points in the median, but by 19 to 28 in copper, TiN and AuAl₂, and in an earlier test by 38 in VN."}, "notes": ["The spectrum is that of independent particles, without local fields or spin–orbit coupling. The free electrons' damping isn't calculated, but taken as 0.1 eV. The transitions between bands are smeared by 0.1 eV, and their lifetimes, which would smooth peaks and dips, are left out.", "A reflectance is a flat surface's at normal incidence, and the colour is that of its mirror reflection in daylight. They and ε are means over polarisations. The film is free-standing and has that mean ε, and the sunlight is AM1.5G. The sphere is far smaller than the wavelength, and a value for a range is a mean over photon energy.", "The lowest plasmon is taken as the first energy at which ε₁ rises through zero with an ε₂ under 2, or under 5 if that zero is sharp. The strongest peak of energy loss can lie far higher. Over 8 eV ε₁ often grazes zero, so the plasmon can be many eV wide, and another zero could have counted. Its energy hasn't been tested against measurement."], "caution": "The crystal's structure or ground state is in some doubt; see the notes after the results.", "values": {"unscreened_plasma_energy_of_free_electrons_eV": 5.03, "least_unscreened_plasma_energy_over_polarisations_eV": 3.71, "polarisation_of_plasmon_and_onset": "along c", "lowest_plasmon_eV": 14.9, "interband_onset_eV": null, "reflectance_percent": {"450 nm": 63, "550 nm": 63, "633 nm": 65, "650 nm": 65}, "permittivity_at_633_nm": {"ε1": -8.6, "ε2": 36}, "interband_ε2": {"0.5 eV": 24, "0.75 eV": 17, "1 eV": 28, "1.25 eV": 46, "1.5 eV": 51, "2 eV": 35, "3 eV": 15, "5 eV": 12}, "plasmonic_quality_−ε1/ε2_at_633_nm": 0.24, "colour_CIELAB": {"L*": 84, "a*": 0, "b*": 1, "C*": 1}, "sunlight_absorbed_by_an_opaque_piece_percent": 37, "daylight_through_a_10_nm_film_percent": 13, "width_of_hyperbolic_range_eV": 0.0, "absorption_of_a_small_sphere_in_water_um2_per_um3": {"400 to 700 nm": 10, "700 to 1350 nm": 2.8}, "mean_interband_ε2_from_800_to_2500_nm": 33}, "structure": {"cell": {"a": 4.471, "c": 5.293}, "sites": [["Nb", "2a", 0, 0, 0], ["Pt", "2c", "1/3", "2/3", 0.25], ["Zn", "2d", "1/3", "2/3", 0.75]], "relaxed_in": "r²SCAN", "starting_structure": "a guess, made by putting other elements into another crystal's structure, and relaxing or resizing it with learned potentials"}, "ground_state": {"method": "r²SCAN", "program": "dft", "energy_above_hull_meV_per_atom": 0, "magnetic_order": "none"}, "notes_on_the_results": {"notes": ["The free electrons' plasma energy is 5.03 eV (3.7 across c and 7.0 along c). The plasmon is given for light polarised along c, where the crystal conducts best. That polarisation's ε₁ first rises through zero at 0.93 eV, but with an ε₂ of 27 that is too damped to count as a plasmon. The lowest zero that is sharp, or has little loss, is the plasmon at 14.90 eV.", "Up to 8 eV, the mean ε₂ of the transitions between bands has local peaks of 51 at 1.5 eV and 12 at 5.0 eV. For light polarised along c, the ε₂ of the transitions between bands is already over 1 at 0.3 eV, the lowest energy that is looked at, so no onset is given. A clear window, in which it stays under 1 just above the plasmon, is looked for only where the plasmon lies under 5 eV.", "At 633 nm, by axis, ε is 1.0 + 29i across c and −28 + 51i along c. Depending on the polarisation, it reflects 59% across c and 77% along c, a contrast of 18 points.", "Between 0.5 and 5 eV, a small sphere of it in water absorbs with its most prominent peak at 4.16 eV, where its cross-section for each volume is 48 μm² per μm³ and ε is −2.5 + 6.5i for the polarisation that absorbs most. The sphere's plasmon needs ε₁ near −3.5 and a small ε₂.", "From 6.65 eV to 7.30 eV, ε₁ is negative for one polarisation and positive for another, and that is the widest of several such stretches. But to count as hyperbolic it has to be larger in size than ε₂ in both, and no such range is 0.05 eV wide. Within that stretch it comes nearest at 7.04 eV, where ε is 0.34 + 6.4i across c and −4.1 + 5.7i along c.", "The remaining notes are on the crystal's structure and ground state.", "Learned potentials relaxed some other structures of this formula and put them higher, and DFT didn't calculate them, so one may still be lower."]}, "run_times": {"this_property": ["r²SCAN single point with independent-particle optics (6 atoms, 800 k-points, 93 bands, k·p interpolation between the k-points): 79 s on 4 vCPUs (AMD EPYC)."]}}